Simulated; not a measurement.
{"formula": "GaPO4", "space_group": "P3_121", "property": "point defect", "of": {"defect": "F on O's site", "site": ["O", "6c", 0.1343, 0.7259, 0.7951]}, "method": {"name": "r²SCAN supercell at one k-point, searched from several starting structures in PBEsol, corrected for its size, and set against HSE06's band edges", "program": "VASP 6.6.1, with our DFT code for the band edges and the permittivity, and pydefect 0.10.1 for the correction", "known_error": "Twenty donors' levels were 0.15 eV from measured ones on average, but the seven deeper than 0.1 eV were 0.4 off and the worst 1.4; formation energies were 0.5 eV off for Schottky and Frenkel pairs, nearly all in halides, and a like calculation of neutral oxygen vacancies was 0.8 eV off."}, "notes": ["Charges from +1 to −1 were calculated, in a supercell of 72 atoms whose images lie 9.8 Å apart. There, at one mean-value k-point, away from Γ, VASP relaxed twelve defect structures with PBEsol, and then, with r²SCAN, the best at each charge that the defect held. A relaxation stops, often at its first step in the second functional, once it is predicted to gain under 4 meV more in the first or 8 meV in the second, and that gain is counted. One that runs out of steps may have up to 50 meV left. The size correction (after Kumagai and Oba) uses a static permittivity of 5.5 to 5.6 by axis. Of two sites it is on the one that is lowest at a charge of +1, by 0.51 eV in PBEsol. Its other charges were started only there, and on another site its levels may differ.", "The remaining notes are on the crystal's structure and ground state.", "The gap in r²SCAN is typically 20 to 30% too narrow, by our tests."], "caution": "Some of these results are doubtful; see the notes after them.", "values": {"host_band_gap_eV": 6.68, "stable_charges": [1, -1], "transition_levels": [{"charges": "+1/-1", "above_valence_band_eV": 4.52, "below_conduction_band_eV": 2.17}], "formation_energy_with_fermi_level_at_valence_band_top_eV": {"+1": -2.98, "0": 2.54, "-1": 6.05}, "formation_energy_with_fermi_level_in_mid_gap_eV": 0.36, "growth_for_these_energies": {"favours_the_defect": "most", "chemical_potentials_from_elements_at_0_K_eV": {"F": -3.54, "O": -3.21}, "in_equilibrium_with": ["solid GaF₃ from the Materials Project", "solid GaP from the Materials Project", "solid Ga₂P₃O₉F₃ (structure by analogy)"]}}, "structure": {"cell": {"a": 4.904, "c": 11.082}, "sites": [["Ga", "3a", 0.4561, 0, "1/3"], ["P", "3b", 0.4559, 0, "5/6"], ["O", "6c", 0.0886, 0.6808, 0.2746], ["O", "6c", 0.1343, 0.7259, 0.7951]], "relaxed_in": "r²SCAN", "starting_structure": "a measured one from the Crystallography Open Database"}, "ground_state": {"method": "r²SCAN", "program": "our DFT code", "energy_above_hull_meV_per_atom": 0, "magnetic_order": "none"}, "notes_on_the_results": {"notes": ["Aligned by the mean electrostatic potential, HSE06's valence-band top lies 0.86 eV below r²SCAN's, and its conduction-band bottom 0.43 eV above r²SCAN's, whose gap is 5.39 eV with the supercell's settings. Unless it is said below, a deep level stays put while those edges move, so its depth changes by that edge's shift.", "The level (+1/−1) takes more than one electron at once (negative U), and there the charge 0 lies 1.00 eV higher.", "At a charge of +1, it has 1 P at 1.55 Å, where O had 1 P at 1.53 Å and 1 Ga at 1.83 Å (of which 1 Ga is now 3.06 Å away), and one Ga atom has moved 1.2 Å away from the defect's site. At a charge of −1, it has 2 Ga at 1.99 to 2.04 Å, where O had 1 P at 1.53 Å and 1 Ga at 1.83 Å (of which 1 P is now 2.74 Å away), and lies 1.5 Å off the site.", "F₂ and O₂ are taken as no richer than at 1000 K and 1 bar, and all else is at 0 K. With the Fermi level less than 2.98 eV above the valence-band top, or less than 0.63 eV below the conduction-band bottom, its energy is below zero, so it would form until it had pushed the Fermi level back.", "Only the nearest neighbours are listed, so longer bonds may be left out. HSE06 often makes so wide a gap too narrow, by a few tenths of an eV or, in the widest, by over 2 eV, so levels may lie further from one edge or both than is given, and one just inside the true gap may be missed. The edges' error also passes into the formation energies of charged states, and of those with a shallow or localised carrier."]}, "run_times": {"this_property": ["Our DFT code, r²SCAN single point (18 atoms, 50 k-points): 16 s on 4 vCPUs (Intel Xeon).", "Our DFT code, HSE06 single point with band energies (18 atoms, 36 k-points, bands at 1 k-point): 44 s on 16 vCPUs (AMD EPYC).", "Our DFT code, r²SCAN single point with band energies (18 atoms, 108 k-points, bands at 4 k-points): 16 s on 4 vCPUs (AMD EPYC).", "Our DFT code, r²SCAN DFPT Γ-point phonons, permittivity and Born charges with their ground state (18 atoms, 50 k-points, further k-points of its own for the field's response): 2.3 min on 4 vCPUs (Intel Xeon Platinum 8259CL).", "pydefect, finite-size charge corrections, 11 runs: 2 s each on 4 vCPUs (AMD EPYC), summing to 22 s.", "Its runs, timed or not, include those on the perfect crystal, and any on an element, but not those behind its hull of competing phases."]}}